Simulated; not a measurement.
{"property": "capture of carriers at a defect's level", "host": "α-Al₂O₃", "formula": "Al2O3", "space_group": "R-3c", "defect": "Y on a site of Al next to Zr on a site of Al", "symbol": "Y_Al–Zr_Al", "level": "(0/-1)", "method": "Every value is calculated by DFT, and not measured, in our plane-wave PAW DFT code. Each is under its method's name: the screened hybrid HSE06; DD-r²SCAN, which is r²SCAN with a share of 1/ε∞ = 0.322 of unscreened exact exchange; the middle-range hybrid HISS; or plain r²SCAN, whose gap is too narrow. The cell has 190 sites, on r²SCAN's lattice, with one mean-value k-point and smooth cutoffs centred on 510 eV (HSE06 and HISS) and 540 eV (DD-r²SCAN and r²SCAN). Each charge's start came from a search of many sites, shapes and spins in r²SCAN and HSE06, on an earlier build. HSE06 relaxed those starts. To find two states that a downhill path joins, one charge's structure is then given the other charge and relaxed. Each method relaxed both states at those spins, and followed each along the line through the minima, with closed shells kept unpolarised. Lower electronic states were searched for at both minima's structures, and not at the other points. The points take a looser SCF tolerance than the default, which moved a test's energy by under 0.2 meV. Where the carrier leaves its orbital on the defect, the difference of the two curves is extended as a straight line. Levels have Kumagai and Oba's correction (Phys. Rev. B 89, 195205), and count from that method's own band edges. The ions beyond the cell are added, as a second vibration that a point charge displaces, to the relaxation energies, Huang–Rhys factors, light, barriers and cross-sections. Cross-sections follow Alkauskas, Yan and Van de Walle (Phys. Rev. B 90, 075202), on each method's anharmonic curves. All take HSE06's electron–phonon coupling with the bands within 26 meV of the edge, uncorrected for the cell's charge, and a point charge's Sommerfeld factor at HSE06's harmonic mean mass. That analysis is by our own code. There is no spin–orbit coupling, dispersion term, vibrational entropy or narrowing of the gap by vibrations.", "lab_check": {"result": "This kind missed most of the marks that were set before it was compared with measurements. Only its levels passed. The figures are HSE06's, mostly for Si, Ge and GaN, and no gate oxide or silicon nitride was checked.", "levels": "Passed in HSE06 and DD-r²SCAN, and missed in the other two. 55 of 57 were found, and missed by 0.13 eV on average (10% of the gap), and by up to 0.67. DD-r²SCAN's missed by 0.13, HISS's by 0.18 and r²SCAN's by 0.28. Differences within a host missed by 0.14 eV, which is 90% of their mean size, though those over 0.2 eV had the right sign in 93% of pairs. The only three in oxides (Ga₂O₃ and ZnO) were all about 0.4 eV too shallow (34 to 71% of their depth). HSE06's gaps of GaN and AlN are 8% too narrow, and the other hybrids' 5 to 16% too wide. Oxides' gaps may be further off.", "relaxation_energies": "Missed. 20 were too large by 0.17 eV on average (53% of the measured mean), as an offset and not a factor, and the other hybrids' were larger still. In GaN about 0.07 eV of that comes from how the measured ones are defined. Changes within a host were good to 28%, and those over 0.1 eV had the right sign in 96% of pairs. Ten phonon energies were 37% too low, largely as they leave out the ions beyond the cell.", "light": "Missed. All 16 energies were too low, by 0.45 eV on average (17%; DD-r²SCAN's missed by 12% and HISS's by 11%) and by up to 1.3 in ZnO, though changes over 0.2 eV within a host all had the right sign. Ten widths in GaN were within 11% on average, but their order was unreliable.", "cross_sections": "Missed badly. 30 of 44 got a value. The 16 that release under three times their relaxation energy were off by a median factor of 10, and by up to 10⁵. The other 14 were off by a median factor of about 6,000, and by up to 10¹⁰ or more, nearly all too low, as were all 7 at attractive centres.", "barriers": "Missed. The cross-sections' own had a value for only 11, which missed by 0.02 eV on average, or as much as their size. Of the 16 classical barriers on the curves, 8 were under 0.1 eV, and the rest were 0.12 to 2.3 eV. So a high barrier or a small cross-section here doesn't show that the real capture is slow."}, "known_error": "A random sample, of 69 levels of 25 defects, was repeated in HSE06 in a cell about twice as large, at one k-point. In gaps over 2 eV the levels moved by 0.3% of the gap on average, the relaxation energies by 1.5% of their mean and the barriers by 5% of theirs. In narrower gaps those were 1.3%, 7% and 27%, the last mostly in a few cases. Cross-sections typically moved under twofold, but at worst by over 10⁵ (in Ge). By the later, fuller set of those repeats, about one in nine distances between the minima, and one in seven Huang–Rhys factors, moved by 10% or more. Searching 26 crossings in all coordinates changed their barriers by about 20% of their mean, and lowered 5 by over 0.1 eV. In a small cell, VASP's HSE06 repeated 172 sums of the two relaxation energies to 0.3% of their mean in the wider gaps, and to 0.5% in the narrower. In one more it ended in another electronic state, and was 55% higher. A barrier that rests on an extended curve is rough. Searching 61 defects again, with three times the random moves, found a lower state at 7 of their 183 stable charges (4%).", "definitions": "Q is the mass-weighted distance along the straight line from the higher charge's minimum (x = 0) to the lower's (x = 1). A charge's relaxation energy is its energy at the other's structure above its own minimum. Its phonon energy is from the cell's curvature along Q about that minimum, and its Huang–Rhys factor counts the phonons in its relaxation. A barrier on the curves is the least classical energy at which the two states meet, with the carrier at its band's edge. Tunnelling or a crossing off the line can make a real activation energy far lower, and a repulsive centre's field adds to it. Marcus's is (released − λ)²/4λ, for the mean relaxation energy λ, where the two are within twofold. A capture is inverted if it releases more than the final charge's relaxation energy. Light's energies are vertical ones, between the level and that band's edge. They're given where they lie in the gap and both charges keep the carrier on the defect, and don't show that it glows. A width is at half height, for a Gaussian. It takes one vibration along the line for all those in the cell, and so is narrower than they would give wherever soft and stiff ones both take part. A cross-section is for direct capture by many phonons alone, into one final structure, and is the coefficient over √(3kT/m), with the density-of-states mass. It leaves out capture through excited or hydrogen-like states, other vibrations, Auger capture and light, so a real one can be far larger. The carrier is taken to be in its band, though many oxides trap holes by themselves. A host's atom between the sites, with an empty site beside it, has sometimes just swung aside by about 1 Å, with its bonds whole. A small v is a vacancy.", "notes_with_values_in_HSE06_unless_they_name_another_method": ["Some of these results are doubtful; see the notes after them."], "band_gap_eV": {"HSE06": 8.11, "DD-r²SCAN": 10.15, "HISS": 9.45, "r²SCAN": 7.15}, "level_above_valence_band_eV": {"HSE06": 7.13, "DD-r²SCAN": 8.21, "HISS": 7.84, "r²SCAN": 6.34}, "distance_between_the_minima_u½Å": {"HSE06": 1.3, "DD-r²SCAN": 1.34, "HISS": 1.33, "r²SCAN": 1.33}, "longest_move_of_an_atom_Å": {"HSE06": 0.1, "DD-r²SCAN": 0.1, "HISS": 0.1, "r²SCAN": 0.1}, "part_of_each_relaxation_energy_from_ions_beyond_the_cell_eV": 0.39, "states": [{"charge": 0, "net_spin_μB": 1, "structure_in_HSE06": "One Zr lies on a 6-fold site of Al, with 6 O at 2.05 to 2.16 Å. One Y lies on a 6-fold site of Al, with 6 O at 2.08 to 2.28 Å. Those two atoms are 2.86 Å apart.", "relaxation_energy_eV": {"HSE06": 1.08, "DD-r²SCAN": 1.14, "HISS": 1.13, "r²SCAN": 1.08}, "phonon_energy_meV": {"HSE06": 58, "DD-r²SCAN": 59, "HISS": 59, "r²SCAN": 57}, "Huang_Rhys_factor": {"HSE06": 15.0, "DD-r²SCAN": 16.0, "HISS": 16.0, "r²SCAN": 16.0}}, {"charge": -1, "net_spin_μB": 2, "structure_in_HSE06": "One Zr lies on a 6-fold site of Al, with 6 O at 2.10 to 2.22 Å. One Y lies on a 6-fold site of Al, with 6 O at 2.10 to 2.26 Å. Those two atoms are 2.75 Å apart.", "relaxation_energy_eV": {"HSE06": 1.04, "DD-r²SCAN": 1.11, "HISS": 1.1, "r²SCAN": 1.03}, "phonon_energy_meV": {"HSE06": 57, "DD-r²SCAN": 58, "HISS": 58, "r²SCAN": 56}, "Huang_Rhys_factor": {"HSE06": 15.0, "DD-r²SCAN": 16.0, "HISS": 16.0, "r²SCAN": 15.0}}], "electron_capture": {"reaction": "Y_Al–Zr_Al(0) + e⁻ → Y_Al–Zr_Al(-1)", "centre": "neutral", "energy_released_eV": {"HSE06": 0.98, "DD-r²SCAN": 1.93, "HISS": 1.6, "r²SCAN": 0.81}, "barrier_rests_on_an_extended_curve_in": "DD-r²SCAN and HISS", "barrier_on_the_curves_eV": {"HSE06": 0.0, "HISS": 0.06, "r²SCAN": 0.01}, "Marcus's_barrier_eV": {"HSE06": 0.0, "DD-r²SCAN": 0.15, "HISS": 0.05, "r²SCAN": 0.01}, "emitted_light_eV": {"DD-r²SCAN": 0.82, "HISS": 0.5}, "absorbed_light_that_frees_the_carrier_eV": {"HSE06": 2.06, "DD-r²SCAN": 3.07, "HISS": 2.73, "r²SCAN": 1.89}, "doubts_on_the_cross_section": "The coupling along the line is very weak, as it is where symmetry forbids it, so other vibrations, or a band just past the edge, may carry the capture.", "direct_multiphonon_cross_section_at_300_K_cm²": {"HSE06": 1e-17, "DD-r²SCAN": 6.6e-19, "HISS": 3.6e-18, "r²SCAN": 7.6e-18}, "its_range_among_the_hybrids_in_decades": 1.2, "in_HSE06": {"coupling_eV_per_u½Å": 0.0023, "coupling_taken_at": "Y_Al–Zr_Al(-1)", "Sommerfeld_factor_at_300_K": 1.0, "coefficient_at_300_K_cm³_per_s": 1.9e-10, "cross_section_cm²": {"150 K": 1.5e-17, "450 K": 7.5e-18}, "its_activation_energy_near_300_K_eV": -0.02}}, "hole_capture": {"reaction": "Y_Al–Zr_Al(-1) + h⁺ → Y_Al–Zr_Al(0)", "centre": "attractive", "energy_released_eV": {"HSE06": 7.13, "DD-r²SCAN": 8.21, "HISS": 7.84, "r²SCAN": 6.34}, "barrier_on_the_curves_eV": {"HSE06": "over 2.5", "DD-r²SCAN": "over 2.5", "HISS": "over 2.5", "r²SCAN": "over 2.5"}, "Marcus's_barrier_eV": {"HSE06": "over 2.5", "DD-r²SCAN": "over 2.5", "HISS": "over 2.5", "r²SCAN": "over 2.5"}, "emitted_light_eV": {"HSE06": 6.05, "DD-r²SCAN": 7.08, "HISS": 6.72, "r²SCAN": 5.26}, "its_width_at_0_K_eV": {"HSE06": 0.68, "DD-r²SCAN": 0.69, "HISS": 0.69, "r²SCAN": 0.68}, "absorbed_light_that_frees_the_carrier_eV": {"DD-r²SCAN": 9.32, "HISS": 8.94}, "doubts_on_the_cross_section": "In HSE06 the capture releases over three times its relaxation energy, where one vibration gives far too little, and other routes usually take over. The coupling is that of one of several orbitals of nearly the same energy, so the carrier's own may differ. An attractive centre often captures much faster through its hydrogen-like states.", "direct_multiphonon_cross_section_at_300_K_cm²": {"HSE06": "under 1e-24", "DD-r²SCAN": "under 1e-24", "HISS": "under 1e-24", "r²SCAN": "under 1e-24"}}, "agreement_between_methods": {"the_level_lies": {"in the gap's upper half": "HSE06, DD-r²SCAN, HISS and r²SCAN"}, "the_lower_barrier_on_the_curves_is": {"the electron's": "HSE06, DD-r²SCAN, HISS and r²SCAN"}, "the_electron's_capture_is": {"not inverted": "HSE06 and r²SCAN", "inverted": "DD-r²SCAN and HISS"}, "the_hole's_capture_is": {"inverted": "HSE06, DD-r²SCAN, HISS and r²SCAN"}, "range_of_λ_among_the_hybrids_as_percent_of_its_mean": 6}, "atoms_in_HSE06": {"orbital_that_takes_the_carrier": "By Löwdin's projections at x = 0.5 and one k-point, which can make like atoms differ, it has 82% on Zr1 (mostly d), and 0% on the half of the atoms that is furthest from the defect.", "bonds_and_near_distances_that_change_most_Å_from_0_to_-1": ["Zr1–Y1 2.86 → 2.75", "O1–Zr1 2.054 → 2.134", "O7–Zr1 2.157 → 2.222", "O3–Zr1 2.054 → 2.113", "O7–Al1 1.842 → 1.790", "O8–Zr1 2.157 → 2.204", "Al2–O2 1.887 → 1.841"], "columns": "atom | place at x = 0, in Å from the defect's middle | move to x = 1, in Å | moments at x = 0 and 1, in μB | Bader charges likewise", "nearest_atoms": ["Zr1 | 0.00 0.00 -1.43 | -0.01 0.02 0.03 | 0.60 1.16 | 2.24 1.77", "Y1 | 0.00 0.00 1.43 | -0.02 -0.01 -0.09 | 0.12 0.25 | 2.13 2.04", "O1 | 1.86 0.13 -2.28 | 0.06 0.02 -0.01 | 0.02 0.06 | -1.64 -1.69", "O2 | -1.04 1.55 -2.28 | -0.04 0.03 -0.03 | 0.02 0.05 | -1.64 -1.68", "O3 | -0.82 -1.68 -2.28 | -0.01 -0.03 -0.02 | 0.02 0.04 | -1.64 -1.68", "O4 | 1.95 -0.13 2.14 | -0.02 -0.01 0.01 | 0.00 0.01 | -1.66 -1.67", "O5 | -0.86 1.75 2.14 | 0.01 -0.01 0.01 | 0.00 0.01 | -1.66 -1.67", "O6 | -1.09 -1.63 2.14 | -0.01 0.00 0.01 | 0.00 0.01 | -1.66 -1.67", "O7 | -1.69 -0.01 -0.09 | -0.09 -0.03 0.03 | 0.03 0.07 | -1.61 -1.65", "O8 | 0.85 -1.46 -0.09 | 0.05 -0.02 0.01 | 0.03 0.05 | -1.61 -1.63", "O9 | 0.84 1.47 -0.09 | 0.06 0.03 0.04 | 0.03 0.05 | -1.61 -1.63", "Al1 | -2.48 -1.43 0.77 | -0.02 -0.01 0.01 | 0.00 0.01 | 2.59 2.58", "Al2 | -2.40 1.40 -3.58 | 0.00 0.01 0.00 | 0.00 0.01 | 2.59 2.59"]}, "curves_in_HSE06": {"columns": "x | Q in u½Å | the cell's energy in eV above its own minimum, of Y_Al–Zr_Al(0) | of Y_Al–Zr_Al(-1). Brackets mark a point that the curve leaves out, as one charge's electrons are changing their state there or before it, and a dash one that wasn't obtained.", "points": ["-1.95 | -2.54 | 2.590 | –", "-1.43 | -1.86 | 1.398 | –", "-0.93 | -1.22 | 0.599 | –", "-0.45 | -0.59 | 0.140 | (1.298)", "0.00 | 0.00 | 0.000 | 0.649", "0.25 | 0.33 | 0.043 | 0.366", "0.50 | 0.65 | 0.172 | 0.163", "0.75 | 0.98 | 0.386 | 0.041", "1.00 | 1.30 | 0.686 | 0.000", "1.46 | 1.91 | 1.463 | 0.141", "1.95 | 2.55 | 2.602 | 0.601", "2.45 | 3.20 | 4.091 | 1.401", "2.98 | 3.88 | 6.003 | 2.601"]}, "host_crystal": {"primitive_cell_Å": ["-4.7596 0.0000 0.0000", "2.3798 -4.1219 0.0000", "-2.3798 1.3740 4.3321"], "supercell_matrix": [[-2, -3, -1], [0, 2, -1], [3, 0, -1]], "nearest_image_Å": 12.7, "means_over_directions_in_r²SCAN": {"optical_permittivity": 3.1, "static_permittivity": 10.1, "mean_longitudinal_optical_phonon_meV": 108}, "masses_of_one_band_and_valley_in_HSE06": {"electron": {"density_of_states": 0.38, "harmonic_mean": 0.38}, "hole": {"density_of_states": 2.1, "harmonic_mean": 0.9}}}, "notes_on_the_results": {"notes_with_values_in_HSE06_unless_they_name_another_method": ["This Y_Al–Zr_Al(-1) lies 0.23 eV above the lowest that was found at that charge, and so is metastable. The level between the two charges' lowest states is at 6.91 eV from the valence band's edge."]}, "run_times": ["HSE06 relaxation and search for lower electronic states in our DFT code, 4 runs (190 atoms): 26 to 69 s each on one H100.", "HSE06 in our DFT code: both charges' relaxations, the points of both curves, and the searches for lower electronic states (190 atoms): 329 s on one H100.", "HSE06 relaxation of the perfect supercell, and band edges in the primitive cell, in our DFT code (190 atoms): 22 s on one H200.", "HSE06 electron–phonon couplings with the band edges in our DFT code (190 atoms): 158 s on one H100.", "DD-r²SCAN in our DFT code: both charges' relaxations, the points of both curves, and the searches for lower electronic states (190 atoms): 532 s on one H100.", "DD-r²SCAN relaxation of the perfect supercell, and band edges in the primitive cell, in our DFT code (190 atoms): 14 s on one H200.", "HISS in our DFT code: both charges' relaxations, the points of both curves, and the searches for lower electronic states (190 atoms): 395 s on one H100.", "HISS relaxation of the perfect supercell, and band edges in the primitive cell, in our DFT code (190 atoms): 28 s on one H200.", "r²SCAN in our DFT code: both charges' relaxations, the points of both curves, and the searches for lower electronic states (190 atoms): 1,038 s on 32 vCPUs (Intel Xeon 6975P-C).", "r²SCAN relaxation of the perfect supercell, and band edges in the primitive cell, in our DFT code (190 atoms): 12 s on 32 vCPUs (AMD EPYC)."]}